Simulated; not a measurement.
{"formula": "C12H12Br2CuN2", "space_group": "C2/c", "property": "orbital make-up of the electronic states", "method": {"name": "r²SCAN+rVV10, with Löwdin's projections of the states", "program": "our DFT code", "known_error": "In our tests on 61 crystals, our DFT code and VASP agreed within 0.05 eV on a centre and 1 point on a share nine times in ten, but another choice of orbitals often changes a share by 10 to 60% of itself, and typically moves a centre by 0.1 eV, or by 0.3 for an early metal's d and 0.7 for a metal's p."}, "notes": ["Our DFT code projects the states on free atoms' orbitals, made orthogonal by Löwdin's method, and our own script averages over energy, so counts and shares are approximate.", "A shell's centre is the mean energy of the middle 80% of its filled states, over all its element's atoms, and its marks are the means around their 10% and 90% points. Its count includes its share of the bonds, so a formally empty shell has one too.", "What a shell has below the lowest energy that is counted, as in the 2s bands of N, O and F, is left out, so its count can be short.", "Energies are from the valence-band top, and states are counted down to −12 eV. A shell may have gaps between its marks, so its centre is a mean and needn't be a level. Weight in a distant band can pull a mark far out, and the centre too.", "The shares of the highest filled and the lowest empty state are means over any states that are degenerate with them. Those within 0.3 eV can differ, since a flatter band nearby can outweigh that state.", "The rest of the states lies in shells that aren't named, such as most elements' outer s, or in no orbital, as between the atoms. Most metals' empty p shells aren't projected on, so their neighbours' counts and shares take in part of that weight.", "These states are calculated without spin–orbit coupling, which would split Br 4p.", "The remaining notes are on the crystal's structure and ground state.", "r²SCAN binds monovalent Cu in halides too weakly against divalent Cu and the metal, by 0.3 to 0.5 eV for each Cu atom in our tests against measurement. So it makes the real CuCl, CuBr and CuI unstable, and halides with less Cu too stable.", "Without a U, the gap in r²SCAN+rVV10 of a compound with moments on an open d shell can be several times too narrow.", "r²SCAN+rVV10 can choose the wrong magnetic order, or give one to a crystal that really has none."], "caution": "The crystal's structure or ground state is in some doubt; see the notes after the results.", "values": {"filled_shells": {"N 2p": {"electrons_per_atom": 3.5, "centre_eV": -5.19, "lower_mark_eV": -9.6, "upper_mark_eV": -2.0}, "H 1s": {"electrons_per_atom": 0.7, "centre_eV": -5.93, "lower_mark_eV": -9.6, "upper_mark_eV": -3.6}, "Cu 3d": {"electrons_per_atom": 9.4, "centre_eV": -2.15, "lower_mark_eV": -3.8, "upper_mark_eV": -0.7}, "C 2p": {"electrons_per_atom": 2.7, "centre_eV": -5.48, "lower_mark_eV": -9.3, "upper_mark_eV": -2.2}, "Br 4p": {"electrons_per_atom": 5.6, "centre_eV": -1.47, "lower_mark_eV": -3.1, "upper_mark_eV": -0.3}}, "shares_within_0.3_eV_of_the_valence_band_top_percent": {"Br 4p": 55, "Cu 3d": 30, "N 2p": 7, "C 2p": 3, "H 1s": 1, "the rest": 4}, "shares_within_0.3_eV_of_the_conduction_band_bottom_percent": {"Cu 3d": 51, "Br 4p": 27, "N 2p": 12, "C 2p": 2, "H 1s": 1, "the rest": 7}, "shares_of_the_highest_filled_state_percent": {"Br 4p": 51, "Cu 3d": 23, "N 2p": 15, "C 2p": 5, "H 1s": 1, "the rest": 6}, "shares_of_the_lowest_empty_state_percent": {"Cu 3d": 52, "Br 4p": 28, "N 2p": 10, "C 2p": 2, "H 1s": 1, "the rest": 7}, "other_spins_edge_below_the_valence_band_top_eV": 0.01, "other_spins_edge_above_the_conduction_band_bottom_eV": 0.7, "top_and_bottom_have_opposite_spins": true}, "structure": {"cell": {"a": 18.118, "b": 9.776, "c": 7.187, "beta": 108.14}, "sites": [["N", "8f", 0.067, 0.2334, 0.3867], ["H", "8f", 0.0578, 0.4234, 0.8363], ["H", "8f", 0.1554, 0.1215, 0.5704], ["H", "8f", 0.1793, 0.3184, 0.0118], ["H", "8f", 0.2387, 0.3258, 0.7021], ["H", "8f", 0.2107, 0.3899, 0.2492], ["H", "8f", 0.263, 0.426, 0.0859], ["Cu", "4e", 0, 0.0751, 0.25], ["C", "8f", 0.0386, 0.3584, 0.3234], ["C", "8f", 0.0809, 0.477, 0.3912], ["C", "8f", 0.1366, 0.2243, 0.5223], ["C", "8f", 0.1548, 0.4679, 0.5267], ["C", "8f", 0.1819, 0.338, 0.5948], ["C", "8f", 0.2045, 0.4092, 0.0952], ["Br", "8f", 0.0832, 0.1014, 0.9448]], "relaxed_in": "r²SCAN+rVV10", "starting_structure": "a measured one from the Crystallography Open Database"}, "ground_state": {"method": "r²SCAN+rVV10", "program": "our DFT code", "energy_above_hull_meV_per_atom": 189, "magnetic_order": "ferromagnetic", "kind_of_order_is_decided_in_this_method": false}, "notes_on_the_results": {"notes": ["The remaining notes are on the crystal's structure and ground state.", "Its volume ends 6% smaller than in the measured structure from which it began. The calculation leaves out thermal and zero-point expansion.", "The magnetic order is undecided, since the lowest states are too close to rank with confidence.", "The gap depends on the order: in r²SCAN+rVV10 and on the same k-points, another state, with opposed spins and no net moment, has a gap that is 0.06 eV wider."]}, "run_times": {"this_property": ["Our DFT code, r²SCAN+rVV10 single point with density of states (58 atoms, 36 k-points, 392-point k-mesh for the density of states, spin-polarised): 2.5 min on 16 vCPUs (AMD EPYC)."]}}